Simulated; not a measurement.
{"series": "on α-cristobalite SiO₂(101) with 4.9 single silanols per nm²: first M(C₅H₅)(NMe₂)₃ binds at O–H and loses NMe₂ as HNMe₂; and in this step one grafted NMe₂ takes a hydrogen from another and leaves as HNMe₂", "what_changes": "the central atom M", "about": "These values are gathered from the members' own records, and the series may have further members that aren't given here. A pair of members is compared in the methods that have both. The methods disagree on it if two put it in opposite orders, each by more than any stated margin, and it's otherwise too close to tell if one is within that margin. Signs are counted likewise. A percentage is null where the mean size is within the margin. Agreement between methods doesn't show that they're right.", "quantities": [{"quantity": "the barrier from the lowest earlier minimum on the surface to the saddle, in eV", "methods_and_checks": ["Plane-wave PAW DFT on slabs in the DFT code, with no zero-point terms. A learned potential proposed the structures, r²SCAN+rVV10 converged them, and any other method is a single point on those. This sort of step hasn't been checked against measurements. Where 17 of our saddles' energies from the gas were set against experiments, mostly for small molecules on silicon and metals, r²SCAN+rVV10 was off by 0.38 eV on average (70% of their mean size), and too low in 16. On the same structures the error was 0.30 eV (55%) in rev-vdW-DF2, 0.28 eV (51%) in RPBE. RPBE has no dispersion term, so can put a state that dispersion binds, as it does a large adsorbed molecule, far too high. The methods' agreement is therefore also counted without it."], "members": [{"member": "Hf", "note": "Its own record lists a doubt.", "r²SCAN+rVV10": 1.53, "HSE06-D3(BJ)": 1.53, "rev-vdW-DF2": 1.48, "RPBE": 1.49, "ωB97M-V": 1.68}, {"member": "Zr", "note": "Its own record lists a doubt.", "r²SCAN+rVV10": 1.49, "HSE06-D3(BJ)": 1.48, "rev-vdW-DF2": 1.44, "RPBE": 1.44, "ωB97M-V": 1.63}], "agreement": {"margin": 0.03, "all methods but RPBE": {"on_each_member's_sign": {"agree": 2, "disagree": 0}, "on_each_pair's_order": {"agree": 1, "disagree": 0}}, "all methods": {"on_each_member's_sign": {"agree": 2, "disagree": 0}, "on_each_pair's_order": {"agree": 1, "disagree": 0}}, "HSE06-D3(BJ) against r²SCAN+rVV10": {"on_each_member's_sign": {"agree": 2, "disagree": 0}, "on_each_pair's_order": {"agree": 1, "disagree": 0}, "mean_difference": -0.005, "mean_absolute_difference_as_percent_of_the_mean_size": 0.3, "mean_absolute_difference_in_changes_between_members_as_percent_of_their_mean_size": 25.0}, "rev-vdW-DF2 against r²SCAN+rVV10": {"on_each_member's_sign": {"agree": 2, "disagree": 0}, "on_each_pair's_order": {"agree": 1, "disagree": 0}, "mean_difference": -0.05, "mean_absolute_difference_as_percent_of_the_mean_size": 3.3, "mean_absolute_difference_in_changes_between_members_as_percent_of_their_mean_size": 0.0}, "ωB97M-V against r²SCAN+rVV10": {"on_each_member's_sign": {"agree": 2, "disagree": 0}, "on_each_pair's_order": {"agree": 1, "disagree": 0}, "mean_difference": 0.145, "mean_absolute_difference_as_percent_of_the_mean_size": 9.6, "mean_absolute_difference_in_changes_between_members_as_percent_of_their_mean_size": 25.0}, "RPBE against r²SCAN+rVV10": {"on_each_member's_sign": {"agree": 2, "disagree": 0}, "on_each_pair's_order": {"agree": 1, "disagree": 0}, "mean_difference": -0.045, "mean_absolute_difference_as_percent_of_the_mean_size": 3.0, "mean_absolute_difference_in_changes_between_members_as_percent_of_their_mean_size": 25.0}}}, {"quantity": "the largest rise on the whole way from the reactants to the products, any desorption included, in eV", "methods_and_checks": ["Plane-wave PAW DFT on slabs in the DFT code, with no zero-point terms. A learned potential proposed the structures, r²SCAN+rVV10 converged them, and any other method is a single point on those. This sort of step hasn't been checked against measurements. Where 17 of our saddles' energies from the gas were set against experiments, mostly for small molecules on silicon and metals, r²SCAN+rVV10 was off by 0.38 eV on average (70% of their mean size), and too low in 16. On the same structures the error was 0.30 eV (55%) in rev-vdW-DF2, 0.28 eV (51%) in RPBE. RPBE has no dispersion term, so can put a state that dispersion binds, as it does a large adsorbed molecule, far too high. The methods' agreement is therefore also counted without it."], "members": [{"member": "Hf", "note": "Its own record lists a doubt.", "r²SCAN+rVV10": 1.53, "HSE06-D3(BJ)": 1.53, "rev-vdW-DF2": 1.48, "RPBE": 1.49, "ωB97M-V": 1.68}, {"member": "Zr", "note": "Its own record lists a doubt.", "r²SCAN+rVV10": 1.49, "HSE06-D3(BJ)": 1.48, "rev-vdW-DF2": 1.44, "RPBE": 1.44, "ωB97M-V": 1.63}], "agreement": {"margin": 0.03, "all methods but RPBE": {"on_each_member's_sign": {"agree": 2, "disagree": 0}, "on_each_pair's_order": {"agree": 1, "disagree": 0}}, "all methods": {"on_each_member's_sign": {"agree": 2, "disagree": 0}, "on_each_pair's_order": {"agree": 1, "disagree": 0}}, "HSE06-D3(BJ) against r²SCAN+rVV10": {"on_each_member's_sign": {"agree": 2, "disagree": 0}, "on_each_pair's_order": {"agree": 1, "disagree": 0}, "mean_difference": -0.005, "mean_absolute_difference_as_percent_of_the_mean_size": 0.3, "mean_absolute_difference_in_changes_between_members_as_percent_of_their_mean_size": 25.0}, "rev-vdW-DF2 against r²SCAN+rVV10": {"on_each_member's_sign": {"agree": 2, "disagree": 0}, "on_each_pair's_order": {"agree": 1, "disagree": 0}, "mean_difference": -0.05, "mean_absolute_difference_as_percent_of_the_mean_size": 3.3, "mean_absolute_difference_in_changes_between_members_as_percent_of_their_mean_size": 0.0}, "ωB97M-V against r²SCAN+rVV10": {"on_each_member's_sign": {"agree": 2, "disagree": 0}, "on_each_pair's_order": {"agree": 1, "disagree": 0}, "mean_difference": 0.145, "mean_absolute_difference_as_percent_of_the_mean_size": 9.6, "mean_absolute_difference_in_changes_between_members_as_percent_of_their_mean_size": 25.0}, "RPBE against r²SCAN+rVV10": {"on_each_member's_sign": {"agree": 2, "disagree": 0}, "on_each_pair's_order": {"agree": 1, "disagree": 0}, "mean_difference": -0.045, "mean_absolute_difference_as_percent_of_the_mean_size": 3.0, "mean_absolute_difference_in_changes_between_members_as_percent_of_their_mean_size": 25.0}}}]}